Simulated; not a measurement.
{"formula": "AuAsO4", "space_group": "C2/c", "property": "shifts of the vibrations at Γ with pressure", "method": {"name": "harmonic modes at Γ, from force constants by perturbation theory in r²SCAN, in cells with 2% less and more volume, with the shape and atoms relaxed", "program": "The DFT code, with our own scripts for the modes and their slopes", "known_error": "In our tests on 14 insulators without moments, half of 62 measured slopes, all under 10 cm⁻¹ per GPa, were met within 0.4, and nine in ten within 1.1."}, "notes": ["A Grüneisen parameter is −d ln ν/d ln V, and a slope is that times the frequency over the bulk modulus, both at zero pressure and 0 K.", "In our tests, two codes' Grüneisen parameters differed by up to 0.15 for lines above 170 cm⁻¹, and mostly by up to 0.4 for those from 90 to 150, and none under 90 was compared. For a line near 90 cm⁻¹ that pressure softens fast, they were −5.9 and −4.4.", "Polar modes are taken at their transverse frequencies.", "The cell's angles change too, so the axes' changes needn't add up to the volume's.", "The values leave out spin–orbit coupling.", "The remaining notes are on the crystal's structure and ground state.", "In our tests on compounds of Rh, Ir, Pd, Pt or Au with oxygen or a halogen, the gap in r²SCAN was typically 30 to 50% narrower than HSE06's, which may itself be too wide."], "structure": {"cell": {"a": 8.031, "b": 5.879, "c": 7.849, "beta": 96.33}, "sites": [["Au", "4c", 0.25, 0.25, 0], ["As", "4e", 0, 0.0658, 0.25], ["O", "8f", 0.0212, 0.2291, 0.0743], ["O", "8f", 0.1808, 0.0861, 0.7826]], "relaxed_in": "r²SCAN", "starting_structure": "a calculated one from the Materials Project"}, "values": {"highest_mode_slope_cm-1_per_GPa": 3.4, "highest_mode_gruneisen_parameter": 0.08, "least_gruneisen_parameter_of_modes_from_50_cm-1": -0.9, "modes": [{"frequency_cm-1": 85, "symmetry": "Bu", "allowed_in": "infrared", "gruneisen_parameter": 0.1, "slope_cm-1_per_GPa": 0.6, "kinetic_energy_and_motion": "Au 82%"}, {"frequency_cm-1": 102, "symmetry": "Au", "allowed_in": "infrared", "gruneisen_parameter": 0.5, "slope_cm-1_per_GPa": 2.4, "kinetic_energy_and_motion": "Au 78%"}, {"frequency_cm-1": 117, "symmetry": "Bg", "allowed_in": "Raman", "gruneisen_parameter": 1.4, "slope_cm-1_per_GPa": 7.9, "kinetic_energy_and_motion": "O 72%, As 28%; shifts AsO₄ groups"}, {"frequency_cm-1": 120, "symmetry": "Ag", "allowed_in": "Raman", "gruneisen_parameter": -0.9, "slope_cm-1_per_GPa": -5.1, "kinetic_energy_and_motion": "As 50%, O 50%; shifts AsO₄ groups"}, {"frequency_cm-1": 130, "symmetry": "Au", "allowed_in": "infrared", "gruneisen_parameter": 0.4, "slope_cm-1_per_GPa": 2.5, "kinetic_energy_and_motion": "Au 85%"}, {"frequency_cm-1": 176, "symmetry": "Bg", "allowed_in": "Raman", "gruneisen_parameter": 0.83, "slope_cm-1_per_GPa": 7.0, "kinetic_energy_and_motion": "O 76%, As 24%; turns AsO₄ groups"}, {"frequency_cm-1": 210, "symmetry": "Bu", "allowed_in": "infrared", "gruneisen_parameter": 0.29, "slope_cm-1_per_GPa": 2.9, "kinetic_energy_and_motion": "O 85%; turns AsO₄ groups"}, {"frequency_cm-1": 213, "symmetry": "Bg", "allowed_in": "Raman", "gruneisen_parameter": 0.31, "slope_cm-1_per_GPa": 3.1, "kinetic_energy_and_motion": "As 66%, O 34%; shifts AsO₄ groups"}, {"frequency_cm-1": 218, "symmetry": "Bu", "allowed_in": "infrared", "gruneisen_parameter": 0.71, "slope_cm-1_per_GPa": 7.4, "kinetic_energy_and_motion": "O 77%; turns AsO₄ groups"}, {"frequency_cm-1": 231, "symmetry": "Au", "allowed_in": "infrared", "gruneisen_parameter": -0.53, "slope_cm-1_per_GPa": -5.8, "kinetic_energy_and_motion": "Au 46%, O 36%, As 18%"}, {"frequency_cm-1": 236, "symmetry": "Ag", "allowed_in": "Raman", "gruneisen_parameter": 0.11, "slope_cm-1_per_GPa": 1.2, "kinetic_energy_and_motion": "O 86%; bends AsO₄ groups"}, {"frequency_cm-1": 263, "symmetry": "Bu", "allowed_in": "infrared", "gruneisen_parameter": 0.19, "slope_cm-1_per_GPa": 2.4, "kinetic_energy_and_motion": "As 43%, Au 33%, O 24%"}, {"frequency_cm-1": 276, "symmetry": "Au", "allowed_in": "infrared", "gruneisen_parameter": -0.08, "slope_cm-1_per_GPa": -1.0, "kinetic_energy_and_motion": "O 92%; bends AsO₄ groups"}, {"frequency_cm-1": 279, "symmetry": "Bg", "allowed_in": "Raman", "gruneisen_parameter": 0.26, "slope_cm-1_per_GPa": 3.5, "kinetic_energy_and_motion": "O 73%, As 27%; turns AsO₄ groups"}, {"frequency_cm-1": 293, "symmetry": "Bu", "allowed_in": "infrared", "gruneisen_parameter": 0.1, "slope_cm-1_per_GPa": 1.3, "kinetic_energy_and_motion": "As 45%, Au 29%, O 26%"}, {"frequency_cm-1": 294, "symmetry": "Au", "allowed_in": "infrared", "gruneisen_parameter": 0.25, "slope_cm-1_per_GPa": 3.5, "kinetic_energy_and_motion": "O 70%, As 29%; bends AsO₄ groups"}, {"frequency_cm-1": 318, "symmetry": "Ag", "allowed_in": "Raman", "gruneisen_parameter": 0.22, "slope_cm-1_per_GPa": 3.3, "kinetic_energy_and_motion": "O 83%, As 17%; bends AsO₄ groups"}, {"frequency_cm-1": 447, "symmetry": "Ag", "allowed_in": "Raman", "gruneisen_parameter": 0.3, "slope_cm-1_per_GPa": 6.3, "kinetic_energy_and_motion": "O 99%; turns AsO₄ groups"}, {"frequency_cm-1": 512, "symmetry": "Au", "allowed_in": "infrared", "gruneisen_parameter": 0.24, "slope_cm-1_per_GPa": 5.7, "kinetic_energy_and_motion": "O 85%; turns AsO₄ groups"}, {"frequency_cm-1": 529, "symmetry": "Bg", "allowed_in": "Raman", "gruneisen_parameter": 0.32, "slope_cm-1_per_GPa": 8.1, "kinetic_energy_and_motion": "O 90%; bends AsO₄ groups"}, {"frequency_cm-1": 530, "symmetry": "Ag", "allowed_in": "Raman", "gruneisen_parameter": 0.35, "slope_cm-1_per_GPa": 8.9, "kinetic_energy_and_motion": "O 94%; bends AsO₄ groups"}, {"frequency_cm-1": 531, "symmetry": "Bg", "allowed_in": "Raman", "gruneisen_parameter": 0.18, "slope_cm-1_per_GPa": 4.6, "kinetic_energy_and_motion": "O 87%; bends AsO₄ groups"}, {"frequency_cm-1": 545, "symmetry": "Bu", "allowed_in": "infrared", "gruneisen_parameter": 0.29, "slope_cm-1_per_GPa": 7.5, "kinetic_energy_and_motion": "O 85%; stretches Au–O"}, {"frequency_cm-1": 582, "symmetry": "Au", "allowed_in": "infrared", "gruneisen_parameter": 0.22, "slope_cm-1_per_GPa": 6.2, "kinetic_energy_and_motion": "O 88%; bends AsO₄ groups"}, {"frequency_cm-1": 585, "symmetry": "Bu", "allowed_in": "infrared", "gruneisen_parameter": 0.07, "slope_cm-1_per_GPa": 1.8, "kinetic_energy_and_motion": "O 81%; bends AsO₄ groups"}, {"frequency_cm-1": 757, "symmetry": "Bu", "allowed_in": "infrared", "gruneisen_parameter": 0.08, "slope_cm-1_per_GPa": 3.0, "kinetic_energy_and_motion": "O 85%; stretches As–O antisymmetrically"}, {"frequency_cm-1": 759, "symmetry": "Au", "allowed_in": "infrared", "gruneisen_parameter": 0.15, "slope_cm-1_per_GPa": 5.3, "kinetic_energy_and_motion": "O 85%; stretches As–O antisymmetrically"}, {"frequency_cm-1": 793, "symmetry": "Bu", "allowed_in": "infrared", "gruneisen_parameter": 0.18, "slope_cm-1_per_GPa": 6.8, "kinetic_energy_and_motion": "O 86%; stretches As–O antisymmetrically"}, {"frequency_cm-1": 798, "symmetry": "Ag", "allowed_in": "Raman", "gruneisen_parameter": -0.05, "slope_cm-1_per_GPa": -1.9, "kinetic_energy_and_motion": "O 93%; stretches As–O"}, {"frequency_cm-1": 814, "symmetry": "Au", "allowed_in": "infrared", "gruneisen_parameter": 0.07, "slope_cm-1_per_GPa": 2.5, "kinetic_energy_and_motion": "O 98%; stretches As–O symmetrically"}, {"frequency_cm-1": 821, "symmetry": "Bg", "allowed_in": "Raman", "gruneisen_parameter": 0.07, "slope_cm-1_per_GPa": 2.8, "kinetic_energy_and_motion": "O 82%, As 18%; stretches As–O antisymmetrically"}, {"frequency_cm-1": 826, "symmetry": "Ag", "allowed_in": "Raman", "gruneisen_parameter": 0.17, "slope_cm-1_per_GPa": 6.8, "kinetic_energy_and_motion": "O 95%; stretches As–O"}, {"frequency_cm-1": 864, "symmetry": "Bg", "allowed_in": "Raman", "gruneisen_parameter": 0.08, "slope_cm-1_per_GPa": 3.4, "kinetic_energy_and_motion": "O 85%; stretches As–O antisymmetrically"}], "bulk_modulus_GPa": 21, "percent_change_of_axes_for_1_percent_of_volume": {"a": -0.12, "b": 1.29, "c": -0.13}}, "ground_state": {"method": "r²SCAN", "program": "dft", "energy_above_hull_meV_per_atom": 0, "magnetic_order": "none"}, "notes_on_the_results": {"notes": ["A separate calculation of its harmonic spectrum, by frozen waves, found no imaginary mode at its own wavevectors."]}, "run_times": {"this_property": ["r²SCAN relaxation in a fixed cell, 7 runs (12 atoms, 240 k-points): from 10 s (1 step) to 18 s (4 steps) on 16 vCPUs (AMD EPYC), summing to 1.7 min.", "r²SCAN DFPT Γ-point phonons with their ground state, 3 runs (12 atoms, 96 k-points): 26 to 31 s each on 16 vCPUs (AMD EPYC), summing to 87 s.", "Together these used 51 vCPU-minutes."]}}